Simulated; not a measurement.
{"formula": "WMn4Ru", "space_group": "F-43m", "property": "relaxed structure and formation energy", "method": {"name": "r²SCAN", "program": "dft", "known_error": "On magnetic metals in our tests, it missed measured formation enthalpies by 0.08 eV per atom and volumes by 2% on average. Its competing phases and elements may have used any of our builds. Put on one zero, their energies agreed within 0.13 meV per atom in nine of ten, but about one magnetic run in fifty ended in another state."}, "notes": ["A learned potential took the relaxation's first steps, and DFT finished it. No distortion of lower symmetry was looked for, except any that an order of spins or orbitals brings, so the crystal may be unstable against one.", "The values with spin–orbit coupling rest on a further run, with no atom moved and the spins started along c. All the others leave it out.", "The hull is built from a list of measured and predicted phases of these elements, in the same method. Most of those were relaxed by a learned potential and then loosely by DFT, which in a few left the potential's cell as it was.", "In our tests the cohesive energies of 22 transition metals missed by 0.4 eV per atom on average, and a compound carries its elements' errors in proportion.", "The states at the Fermi level are averaged over about 0.1 eV.", "The formation energy is relative to bcc W, antiferromagnetic δ-Mn (lower in r²SCAN than its usual form) and hcp Ru.", "Our list of phases has no other structure of this formula, so none was compared.", "r²SCAN can give a metal moments that are too large, or that the real one lacks, and can choose the wrong order."], "caution": "Some of these results are doubtful; see the notes after them.", "structure": {"cell": {"a": 6.711}, "sites": [["W", "4a", 0, 0, 0], ["Mn", "16e", 0.6246, 0.6246, 0.6246], ["Ru", "4c", 0.25, 0.25, 0.25]], "relaxed_in": "r²SCAN", "before_relaxation": {"source": "a calculated one from the Alexandria database", "space_group": "F-43m", "cell": {"a": 6.625}, "sites": [["W", "4a", 0, 0, 0], ["Mn", "16e", 0.6235, 0.6235, 0.6235], ["Ru", "4c", 0.25, 0.25, 0.25]]}}, "values": {"formation_energy_eV_per_atom": 0.136, "energy_above_hull_meV_per_atom": 237, "cohesive_energy_eV_per_atom": 4.39, "band_gap_eV": 0.0, "states_at_fermi_level_per_eV_per_atom": 0.8, "unenhanced_sommerfeld_coefficient_mJ_per_K2_per_mol_of_atoms": 1.89, "density_g_per_cm3": 11.09, "volume_Å3_per_atom": 12.59, "magnetic_order": "antiferromagnetic", "kind_of_order_is_decided_in_this_method": true, "net_moment_μB_per_formula_unit": 0.0, "formation_energy_with_spin_orbit_eV_per_atom": 0.141, "band_gap_with_spin_orbit_eV": 0.0, "states_at_fermi_level_with_spin_orbit_per_eV_per_atom": 0.8, "dimensions_of_bonding": 3, "is_polar": false, "nearest_neighbours_Å": {"Mn–Mn": 2.36, "Mn–Ru": 2.78, "W–Mn": 2.78}, "neighbours": {"W": "12 Mn at 2.78 Å and 4 Ru at 2.91 Å", "Mn": "6 Mn (3 at 2.36 and 3 at 2.38 Å), 3 Ru at 2.78 Å and 3 W at 2.78 Å [icosahedron]", "Ru": "12 Mn at 2.78 Å and 4 W at 2.91 Å"}, "lowest_mixture_of_other_formulas": [{"formula": "Mn3Ru", "space_group": "P4/mmm", "share_of_atoms": 0.667, "formation_energy_eV_per_atom": -0.151, "structure_is_from": "our own calculations"}, {"formula": "Mn", "share_of_atoms": 0.167}, {"formula": "W", "share_of_atoms": 0.167}], "energy_above_that_mixture_meV_per_atom": 237}, "notes_on_the_results": {"notes": ["In its magnetic order, a distortion strains the crystal by up to 1.5%, which is averaged out in the structure that is given."]}, "run_times": {"relaxation_and_ground_state": ["The learned potential PET-OMat, first guess at the structure, which DFT may not use (6 atoms): 12 s on 4 vCPUs (AMD EPYC).", "r²SCAN single point, 19 runs: from 5 s (6 atoms, 9×9×9 k-mesh, light settings) to 49 s (12 atoms, 432 k-points, spin-polarised, light settings) on 4 vCPUs (AMD EPYC), summing to 7.2 min.", "r²SCAN single point, 6 runs (12 atoms, spin-polarised): from 10 s (432 k-points, light settings) to 22 s (576 k-points) on 16 vCPUs (AMD EPYC), summing to 99 s.", "r²SCAN relaxation, 3 runs (6 atoms, 8×8×8 k-mesh, spin-polarised): from 19 s (5 steps) to 30 s (9 steps) on 4 vCPUs (AMD EPYC), summing to 74 s.", "r²SCAN relaxation, 5 runs (spin-polarised): from 14 s (6 atoms, 8×8×8 k-mesh, 6 steps) to 43 s (12 atoms, 256 k-points, 10 steps) on 16 vCPUs (AMD EPYC), summing to 2.2 min.", "r²SCAN single point, 3 runs (6 atoms, spin-polarised, light settings): from 21 s (8×8×8 k-mesh) to 27 s (864 k-points) on 4 vCPUs (AMD EPYC), summing to 71 s.", "r²SCAN single point with band energies (6 atoms, 1,152 k-points, bands at 433 k-points, spin-polarised): 23 s on 16 vCPUs (AMD EPYC).", "r²SCAN single point with density of states (6 atoms, 6×6×6 k-mesh, 12×12×12 k-mesh for the density of states, spin-polarised): 17 s on 16 vCPUs (AMD EPYC).", "r²SCAN+SOC single point with density of states (6 atoms, 6×6×6 k-mesh, 12×12×12 k-mesh for the density of states): 35 s on 16 vCPUs (AMD EPYC).", "Together these used 2.0 vCPU-hours."]}}